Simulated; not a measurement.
{"formula": "HfZrSi2", "space_group": "Pmc2_1", "property": "plasma frequency and Fermi velocity", "method": {"name": "r²SCAN", "program": "The DFT code and BoltzTraP2 26.3.1", "known_error": "In our tests on 28 metals, its plasma frequencies missed the measured ones by 13% in the median and were mostly too high, most of all in the magnets Fe and FeSn, at 1.7 and 2.6 times the measured."}, "notes": ["BoltzTraP2 interpolated the bands from 1716 irreducible k-points. The sums over the Fermi surface are at 300 K, without spin–orbit coupling. The plasma frequency is Drude's, unscreened. All electrons are taken to have one mean free path λ, which isn't calculated. Correlations that make electrons heavier are left out."], "structure": {"cell": {"a": 3.779, "b": 5.273, "c": 6.94}, "sites": [["Hf", "2a", 0, 0.1247, 0], ["Zr", "2b", 0.5, 0.3753, 0.3507], ["Si", "2a", 0, 0.3873, 0.6325], ["Si", "2b", 0.5, 0.111, 0.7185]], "relaxed_in": "r²SCAN", "starting_structure": "a calculated one from the Alexandria database"}, "values": {"plasma_frequency_eV": 2.8, "rms_fermi_velocity_1e5_m_per_s": 5.05, "resistivity_times_mean_free_path_1e-16_ohm_m2": 32.8, "lowest_plasma_frequency_eV": 2.76, "highest_plasma_frequency_eV": 2.83, "resistivity_times_mean_free_path_along_best_axis_1e-16_ohm_m2": 31.3, "resistivity_times_mean_free_path_along_worst_axis_1e-16_ohm_m2": 35.5}, "ground_state": {"method": "r²SCAN", "program": "dft", "energy_above_hull_meV_per_atom": 2, "magnetic_order": "none"}, "notes_on_the_results": {"notes": ["The plasma frequency is 2.83 eV along c, 2.81 along a and 2.76 along b, with a root mean square of 2.80. On their own k-mesh, these sums have 0.20 states per eV and atom at the Fermi level.", "The resistivity times λ is 31.3 × 10⁻¹⁶ Ω m² along a, 32.0 along c and 35.5 along b, with a harmonic mean of 32.8."]}, "run_times": {"this_property": ["r²SCAN single point with band energies (8 atoms, 320 k-points, bands at 105 k-points): 28 s on 4 vCPUs (AMD EPYC).", "r²SCAN single point with band energies, 6 runs (8 atoms, 320 k-points): from 13 s (bands at 252 k-points) to 34 s (bands at 1,716 k-points) on 16 vCPUs (AMD EPYC), summing to 2.0 min.", "BoltzTraP2, band interpolation and Boltzmann transport, 4 runs (8 atoms): from 3 s (4 bands, 105 irreducible k-points) to 15 s (5 bands, 1,716 irreducible k-points) on 4 vCPUs (AMD EPYC), summing to 27 s.", "Together these used 35 vCPU-minutes."]}}